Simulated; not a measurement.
{"material": "amorphous Sr₃₁B₂₈Al₂₃Si₁₈ oxynitride with 42% N", "nominal_atomic_percent": {"Al": 10.52, "B": 12.81, "N": 22.79, "O": 31.47, "Si": 8.23, "Sr": 14.18}, "how_its_cells_were_made": "The learned potential PET-MAD-S 1.6 cooled 6 melts of about 98 atoms (starting temperature 3600 to 4300 K) at 100 to 120 K/ps, with its pressure corrected to DFT's, to 45% of their starting temperature, and then to 300 K in a few ps. VASP, in r²SCAN+rVV10 without spin, then relaxed each glass's atoms and volume at 0 K. Springs kept the hot anions from pairing. So fast a quench leaves more disorder than a real glass has, and the composition may really crystallise or unmix.", "caution": "Some of these results are doubtful; see the notes after them.", "cell": "Number 6 of 6. One cell's values scatter about the glass's.", "atoms_in_the_cell": {"Al": 11, "B": 13, "N": 22, "O": 31, "Si": 7, "Sr": 14}, "structure": {"method": "A learned potential's quench, last relaxed in r²SCAN+rVV10 by our DFT code.", "cubic_cell_side_angstrom": 10.852, "positions_angstrom": {"Al": [[3.42, 0.37, 7.15], [5.63, 3.54, 1.99], [0.95, 10.54, 0.57], [4.95, 8.91, 0.43], [7.61, 2.93, 10.31], [2.49, 9.09, 6.48], [7.34, 6.01, 8.3], [6.27, 1.09, 1.04], [9.24, 1.46, 1.43], [6.22, 10.61, 7.96], [8.96, 0.21, 9.9]], "B": [[1.09, 3.16, 4.98], [3.37, 2.75, 3.88], [9.85, 6.22, 7.54], [2.77, 5.98, 10.06], [6.94, 2.05, 6.59], [7.86, 10.71, 5.85], [6.93, 8.31, 2.19], [6.88, 5.98, 3.5], [3.23, 2.69, 6.2], [1.83, 2.65, 7.5], [2.44, 7.82, 0.84], [8.53, 6.32, 5.47], [4.22, 9.01, 8.54]], "N": [[1.93, 3.39, 6.18], [6.27, 7.15, 2.81], [0.13, 6.49, 8.09], [8.64, 6.06, 6.89], [3.78, 7.94, 1.59], [1.67, 10.54, 7.25], [1.48, 8.84, 0.83], [3.63, 8.08, 7.48], [4.72, 8.16, 9.6], [6.89, 9.87, 6.41], [4.06, 2.45, 5.1], [1.88, 2.76, 3.78], [7.84, 1.3, 5.75], [3.45, 5.51, 9.02], [5.86, 2.75, 0.16], [6.77, 4.66, 3.12], [2.09, 6.48, 0.23], [3.27, 2.2, 7.58], [0.74, 2.21, 8.24], [6.77, 8.44, 0.78], [5.69, 6.15, 7.58], [4.46, 10.41, 8.42]], "O": [[9.65, 6.62, 4.72], [10.16, 10.74, 8.53], [3.95, 6.28, 3.84], [7.87, 0.66, 0.54], [9.21, 9.26, 10.56], [9.13, 0.47, 2.9], [7.31, 6.3, 4.86], [7.52, 9.21, 3.08], [8.67, 3.18, 0.85], [10.15, 8.77, 3.21], [7.88, 7.29, 9.47], [1.56, 0.5, 2.09], [3.69, 10.16, 5.58], [7.32, 10.04, 9.26], [10.65, 3.51, 5.05], [6.16, 1.51, 7.6], [1.89, 2.83, 0.97], [4.04, 3.15, 2.77], [4.78, 5.3, 1.45], [8.95, 10.04, 5.13], [10.35, 0.72, 0.26], [6.38, 1.89, 2.63], [9.38, 6.57, 1.91], [0.89, 6.61, 3.25], [8.62, 1.94, 9.27], [7.57, 4.55, 9.35], [5.01, 10.68, 0.83], [1.33, 8.29, 5.52], [1.65, 0.2, 9.89], [10.53, 2.47, 2.28], [6.97, 3.43, 6.49]], "Si": [[4.4, 6.85, 8.45], [10.21, 7.08, 3.18], [8.97, 9.87, 3.51], [4.65, 6.66, 2.38], [0.84, 0.48, 8.48], [7.71, 8.75, 10.23], [1.24, 2.09, 2.28]], "Sr": [[1.99, 9.11, 3.31], [5.54, 0.51, 4.39], [7.37, 5.76, 0.75], [5.35, 4.63, 5.27], [2.34, 4.95, 2.18], [10.65, 7.37, 10.57], [5.52, 8.02, 5.68], [10.26, 9.01, 6.86], [10.82, 3.2, 10.43], [5.23, 3.72, 8.56], [3.61, 1.39, 10.42], [1.33, 5.98, 5.72], [8.54, 2.94, 3.81], [9.4, 2.94, 7.19]]}}, "density": {"method": "The volume that VASP's r²SCAN+rVV10 gave after the learned potential's quench.", "known_error": "It was 4% from the measured density (root mean square) in 45 oxide glasses and dense films.", "g_per_cm3": 3.46}, "thermal_conductivity": {"method": "Calculated by the harmonic theory of Allen and Feldman, in r²SCAN+rVV10 without spin, by our plane-wave PAW DFT code. That relaxed the cell's atoms again at its volume, to 0.003 eV/Å, and found its force constants by perturbation theory, at 500 eV and Γ. They were interpolated to 4×4×4 wavevectors, with the long-ranged forces of the Born charges. A mode's diffusivity sums its couplings to the others by the heat flux, and we gave that sum's delta function a Gaussian's standard deviation of 1.5 meV, which is four spacings of the lower half of the modes. The modes have Bose–Einstein statistics, and the structure is frozen at every temperature. Anharmonicity, the long free paths of sound waves, any electrons' heat and a film's interfaces are left out.", "known_error": "It usually reads low, and it failed its check on films. For about 55 bulk oxide glasses at room temperature, it gave a median 0.8 of the measured value, and 0.65 to 1.1 for eight in ten. About a quarter of those were measured as diffusivities, which we multiplied by our own heat capacities. For 19 oxide and nitride films the median was 0.8 too, but that range was 0.5 to 1.6, and it predicted the changes between one laboratory's films no better than assuming none. In–Zn and In–Ga–Zn oxides read 0.45 to 0.75, and no oxide of Hf or Zr could be checked. Other temperatures are nearly unchecked, and the cold values can be much lower still, as Si₃N₄'s was at 100 K.", "at_300_k_w_per_m_k": 0.658, "along_x_y_and_z_at_300_k_w_per_m_k": [0.645, 0.674, 0.654], "by_temperature_w_per_m_k": {"100 K": 0.337, "150 K": 0.463, "200 K": 0.551, "250 K": 0.613, "300 K": 0.658, "400 K": 0.717, "500 K": 0.752, "600 K": 0.774}}, "dielectric_response": {"method": "Perturbation theory in r²SCAN+rVV10 by our DFT code, on a shifted 2×2×2 mesh, with the ions' part from the harmonic modes at Γ. One soft mode can dominate that part in a cell.", "known_error": "These weren't themselves checked against measurements. In 356 oxide cells both constants were a median 2% above those of a method in VASP, whose static constant erred by about 25% against measured oxides. That one was 1.6 to 1.8 times too high for five of nine films with much La or Zr, and only 0.4 to 0.6 of the four highest measured constants, those of Nb₂O₅, SrTa₂O₆, LaLuO₃ and a bismuth borate.", "electronic_dielectric_constant": 3.26, "static_dielectric_constant": 9.37, "mean_born_charges_e": {"Al": 2.66, "B": 1.78, "N": -2.16, "O": -1.96, "Si": 3.08, "Sr": 2.44}}, "notes_on_the_results": {"caution": ["In this cell, as last relaxed in r²SCAN+rVV10 by our DFT code, boron has only two neighbours within 2 Å at 2 of 13 sites. The learned potential's fast quench often leaves such atoms, which a real glass needn't have. In r²SCAN+rVV10, cells with them typically have a harmonic mode at 1,800 to 2,100 cm⁻¹, which cells without them lack."]}, "run_times": ["r²SCAN+rVV10 relaxation, perturbation theory with a field and Allen–Feldman sums in our DFT code (98 atoms): 393 s on 16 vCPUs (AMD EPYC)."]}